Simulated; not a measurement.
{"formula": "Nb5Ge", "space_group": "Cmmm", "property": "electric field gradients and quadrupole couplings", "method": {"name": "r²SCAN", "program": "dft", "known_error": "In our tests on 74 crystals, 83 quadrupole couplings of various elements lay typically 10% from the measured ones, and within 25% four times in five, though small ones can be far off."}, "notes": ["The gradients are for atoms at rest. Vzz is the tensor's principal value of largest size. A coupling is the size of eQVzz/h, for the isotope's tabulated quadrupole moment Q (Stone, IAEA, INDC(NDS)-0833, 2021). A site's number counts its element's sites in the structure's order."], "caution": "Some of these results are doubtful; see the notes after them.", "values": {"sites": {"Nb1": {"Vzz_1e21_V_per_m2": -8.02, "asymmetry": 0.41, "Vzz_axis": "along b", "isotope": "93Nb", "quadrupole_coupling_size_MHz": 62.0, "highest_NQR_line_MHz": 10.2}, "Nb2": {"Vzz_1e21_V_per_m2": -3.14, "asymmetry": 0.31, "Vzz_axis": "along a", "isotope": "93Nb", "quadrupole_coupling_size_MHz": 24.3, "highest_NQR_line_MHz": 4.02}, "Nb3": {"Vzz_1e21_V_per_m2": 4.04, "asymmetry": 0.32, "Vzz_axis": "along a", "isotope": "93Nb", "quadrupole_coupling_size_MHz": 31.3, "highest_NQR_line_MHz": 5.17}, "Ge": {"Vzz_1e21_V_per_m2": -1.09, "asymmetry": 0.8, "isotope": "73Ge", "quadrupole_coupling_size_MHz": 5.17, "highest_NQR_line_MHz": 0.815}}}, "structure": {"cell": {"a": 4.425, "b": 13.628, "c": 3.477}, "sites": [["Nb", "2a", 0, 0, 0], ["Nb", "4i", 0, 0.3335, 0], ["Nb", "4j", 0, 0.1599, 0.5], ["Ge", "2c", 0.5, 0, 0.5]], "relaxed_in": "r²SCAN", "starting_structure": "a calculated one from the Alexandria database"}, "ground_state": {"method": "r²SCAN", "program": "dft", "energy_above_hull_meV_per_atom": 67, "magnetic_order": "none"}, "notes_on_the_results": {"notes": ["By Löwdin's projections, Nb1's d orbitals hold 4.37 electrons, and dxy + dx²−y² − (dxz + dyz)/2 − dz² is −0.28, with z along the axis of Vzz; Nb2's d orbitals hold 4.28 electrons, and dxy + dx²−y² − (dxz + dyz)/2 − dz² is −0.18, with z along the axis of Vzz; Nb3's d orbitals hold 4.37 electrons, and dxy + dx²−y² − (dxz + dyz)/2 − dz² is −0.01, with z along the axis of Vzz. These counts move charge from anions to cations, so they compare only between sites with like neighbours, and to about 0.03 electron. A positive imbalance makes Vzz more positive, but uneven p orbitals, which aren't counted, often outweigh it.", "At Ge, a coarser mesh of k-points may change the gradient by up to a quarter, or by 0.04 × 10²¹ V/m² where it is small."]}, "run_times": {"this_property": ["r²SCAN single point with electric field gradients (6 atoms, 3,900 k-points): 14 s on 16 vCPUs (AMD EPYC).", "r²SCAN single point with electric field gradients (6 atoms, 1,800 k-points): 28 s on 4 vCPUs (AMD EPYC).", "r²SCAN single point (6 atoms, 864 k-points): 19 s on 4 vCPUs (AMD EPYC).", "Together these used 6.9 vCPU-minutes."]}}